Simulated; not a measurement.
{"formula": "Mn3O4", "space_group": "I4_1/amd", "property": "a structure, formation energy and energy above competing phases from up to four learned potentials", "method": {"name": "a look by learned potentials, starting from the crystal as relaxed in r²SCAN+U (U = 1.7 eV on Mn)", "program": "UPET 0.3.1; MACE 0.3.16; ASE 3.30", "run_in": "the learned potential PET-OMATPES", "as_run": ["Learned potentials relaxed the crystal again, with its symmetry kept, so the structure and all values here come from their relaxations and not from DFT's. They give no moments and no gap. This is PET-OMATPES's structure."], "in_general": "Up to four learned potentials, and not DFT, relax the crystal, its elements and its likeliest competing phases: PET-MAD 1.6 and PET-OMATPES, which learned r²SCAN, and PET-OMat and MACE-MPA-0, which learned PBE. The first that suits it gives the values. None has dispersion or tells magnetic orders apart. For nine in ten dense, nonmagnetic crystals, volume was within 1% of r²SCAN's, and energy above competing phases within 25 meV per atom. ASE relaxes each structure, and our own scripts compare their energies. A gas is taken as a solid, with a fixed correction to r²SCAN's gas in the potentials that learned that functional."}, "notes": ["potential | learned from | space group | volume (Å³ per atom) | formation energy (eV per atom) | height above the lowest mixture (meV per atom) | height above the formula's lowest other listed structure (meV per atom)", "PET-OMATPES learned plain r²SCAN, with no Hubbard U and no fitted references, so its energies aren't on the scale of a ground state in r²SCAN+U.", "Fixed settings of the potentials' relaxations of a crystal and its competing phases, unless a run says otherwise: BFGS moves the atoms and the cell together, in steps of up to 0.15 Å, until the forces are under 0.003 eV/Å or ten energies in a row lie within 0.04 meV per atom. It stops after 300 steps, or fewer in a cell of over 20 atoms, and has then settled only if its energy moved by under 2 meV per atom in the last fifth of those steps."], "caution": "Some of these results are doubtful; see the notes after them.", "values": {"volume_in_a_learned_potential_at_its_own_relaxed_structure_in_Å³_per_atom": 11.24, "formation_energy_in_a_learned_potential_at_its_own_relaxed_structures_in_eV_per_atom": -2.096, "energy_above_competing_phases_in_a_learned_potential_at_its_own_relaxed_structures_in_meV_per_atom": -45}, "structure": {"origin_choice": 2, "cell": {"a": 5.78, "c": 9.48}, "sites": [["Mn", "4a", 0, 0.75, 0.125], ["Mn", "8d", 0, 0, 0.5], ["O", "16h", 0, 0.0277, 0.258]], "relaxed_in": "r²SCAN+U (U = 1.7 eV on Mn)", "starting_structure": "a measured one from the Crystallography Open Database"}, "notes_on_the_results": {"notes": ["Learned potentials relaxed the crystal again, with its symmetry kept, so the structure and all values here come from their relaxations and not from DFT's. They give no moments and no gap. This is PET-OMATPES's structure.", "Relaxed Mn₃O₄: space group I4_1/amd, 14 atoms in the primitive cell, 11.24 Å³ per atom, 4.83 g/cm³", "{\"group\": \"I4_1/amd\", \"origin\": 2, \"cell\": {\"a\": 5.794, \"c\": 9.377}, \"sites\": [[\"Mn\", \"4a\", 0, 0.75, 0.125], [\"Mn\", \"8d\", 0, 0, 0.5], [\"O\", \"16h\", 0, 0.0272, 0.2567]]}", "Neighbours: Mn1 has 4 O at 2.03 Å [MnO₄ tetrahedron, angles 105 to 112°]. Mn2 has 6 O (4 at 1.94 and 2 at 2.29 Å) [MnO₆ octahedron, uneven bonds, angles 83 to 97°]. O has 4 Mn (2 at 1.94, 1 at 2.03 and 1 at 2.29 Å). The shortest Mn–Mn distance is 2.90 Å.", "PET-OMATPES | r²SCAN | I4_1/amd | 11.24 | −2.096 | −45 | 1", "PET-OMat | PBE | I4_1/amd | 11.95 | not given | not given | −4", "MACE-MPA-0 | PBE | I4_1/amd | 11.98 | not given | not given | −9", "Each potential's energies are on its own scale. It relaxed the elements too, and the listed phases that were likeliest to compete: 9 compounds of other formulas and 3 other structures of this formula. In PET-OMATPES the energy above these competing phases is −45 meV per atom, which is the height above the mixture. The crystal lies within 5 meV per atom of the lowest other listed structure in that potential, which counts as a tie.", "PET-MAD is left out, since it learned from calculations without spin. PET-OMat and MACE-MPA-0 learned the oxides and fluorides of Mn with a Hubbard U and the metal without, so those energies can't be compared. Given the above, the following numbers count as no result, and can be far off. PET-MAD gave a volume of 9.17 Å³ per atom, a formation energy of −1.441 eV per atom, a height of 13 meV per atom above the lowest mixture and a height of 0 meV per atom above the formula's lowest other listed structure. PET-OMat gave a formation energy of −0.927 eV per atom and a height of −48 meV per atom above the lowest mixture. MACE-MPA-0 gave a formation energy of −0.875 eV per atom and a height of −53 meV per atom above the lowest mixture.", "In PET-OMATPES, the lowest mixture is 71% Mn₂O₃ (from the Materials Project, space group Pa-3, relaxed from Pbca) and 29% MnO (from the Materials Project, space group Fm-3m), by atoms. In PET-OMat, it is 95% Mn₂O₃ (from the Materials Project, space group Pbca) and 5% elemental Mn (space group I-43m), by atoms. In MACE-MPA-0, it is 67% Mn₂O₃ (from the Materials Project, space group Pbca) and 33% Mn₁₇O₁₈ (structure by analogy, space group P-1), by atoms. In PET-MAD, it is 95% Mn₂O₃ (space group Ia-3) and 5% elemental Mn (space group I-43m), by atoms. In PET-OMATPES, PET-OMat and MACE-MPA-0, the formula's lowest other listed structure is Mn₃O₄ (structure by analogy, space group I4_1/a). In PET-MAD, it is Mn₃O₄ (structure by analogy, space group Fd-3m).", "Relaxing the crystal took 14 steps in PET-OMATPES (from PET-OMat's result), 12 steps in PET-OMat and 14 steps in MACE-MPA-0."]}, "run_times": {"this_calculation": ["The learned potentials MACE-MPA-0, PET-MAD, PET-OMat and PET-OMATPES, relaxation in each, 17 runs: from 27 s (29 atoms) to 3.2 min (42 atoms) on 4 vCPUs, summing to 21 min."]}}